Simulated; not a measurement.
{"formula": "Pb3Zr2TiO9", "space_group": "Cm", "property": "quasiparticle band gap", "method": {"name": "G₀W₀ from r²SCAN with the DFT code's correction for the incomplete basis, without phonons or spin–orbit coupling, but for the values that name the coupling", "program": "The DFT code, with the basis correction from", "known_error": "In our tests on 28 compounds of Ti, V or Cr, G₀W₀ from r²SCAN with the basis correction and the self-energy's diagonal alone missed 9 measured band gaps by 0.3 eV on average (by 6% in the median) and by 0.9 at worst, and was too wide in 7 and too narrow in 2. It lay from 0.27 eV below to 2.61 eV above the 19 measured optical gaps, which excitons can lower, and differed from them by 32% in the median. Spin–orbit coupling was included in 24 of those tests."}, "notes": ["The quasiparticles' weights and the gaps between the same states are interpolated between the mesh's points, where other states can leak into them, and so are only rough.", "For the gap with spin–orbit coupling, each band edge is moved as the coupling moves it in r²SCAN.", "Excitons absorb light below this gap: by some tens of meV in a covalent semiconductor, by up to several tenths of an eV in an oxide, and by 1 to 4 eV where molecular ions or separate groups, such as NO₂⁻ or VO₄³⁻, hold them.", "Coordinates of k are in the reciprocal axes of the conventional cell."], "caution": "Some of these results are doubtful; see the notes after them.", "structure": {"cell": {"a": 5.765, "b": 17.286, "c": 4.225, "beta": 90.87}, "sites": [["Pb", "2a", 0, 0, 0], ["Pb", "4b", -0.0113, 0.3424, -0.0102], ["Zr", "4b", 0.0229, 0.166, 0.4331], ["Ti", "2a", 0.5265, 0, 0.453], ["O", "2a", 0.5393, 0, 0.8726], ["O", "4b", 0.0571, 0.1599, 0.9064], ["O", "4b", 0.2774, 0.4212, 0.3702], ["O", "4b", 0.3041, 0.2434, 0.3782], ["O", "4b", 0.299, 0.0799, 0.3712]], "relaxed_in": "r²SCAN", "starting_structure": "a calculated one from the Materials Project"}, "values": {"band_gap_eV": 4.12, "gap_type": "indirect", "valence_top_at": "zone-boundary point k = (0.5, 0.5, 0)", "conduction_bottom_at": "zone-boundary point k = (0, 0, 0.5)", "least_direct_gap_eV": 4.39, "least_direct_gap_at": "zone-boundary point k = (0, 0, 0.5)", "numerical_error_eV": 0.25, "quasiparticle_weight_at_valence_top": 0.77, "quasiparticle_weight_at_conduction_bottom": 0.83, "gap_between_the_same_states_in_r²SCAN_eV": 3.21, "gap_between_the_same_states_with_bare_exchange_eV": 10.0, "band_gap_with_spin_orbit_eV": 3.92, "least_direct_gap_with_spin_orbit_eV": 4.19}, "ground_state": {"method": "r²SCAN", "program": "dft", "energy_above_hull_meV_per_atom": 27, "band_gap_eV": 3.1, "band_gap_with_spin_orbit_eV": 2.91, "magnetic_order": "none"}, "notes_on_the_results": {"notes": ["In r²SCAN the conduction-band bottom is at a point near k = (0, 0, 0.26), where G₀W₀'s band is too near its own bottom to tell which is lower.", "In r²SCAN, G₀W₀'s two edge states come out about 0.1 eV farther apart than r²SCAN's own band edges, either because they are other states or because their levels are interpolated.", "On 32 k-points, with the screening and the empty bands cut off at 100 eV, G₀W₀'s gap is an unconverged 3.67 eV between the final edge states. Extrapolating the mesh, from 12 and 32 points, changes that by −0.01 eV. The DFT code's own correction for the incomplete basis, taken from two further runs on that finer mesh, one without it and one with it and with the program's own choice of bands and screening cutoff, changes it by +0.46 eV. An edge lies between the mesh's points, where the correction is interpolated. The numerical error is about ±0.25 eV, mostly from the basis. The basis's share of that error isn't measured for this crystal, but is taken as 40% of the correction, and at least 0.25 eV.", "The compact d levels of Ti converge very slowly with the basis in GW, so where they form a band edge, the gap rests on the DFT code's correction for that basis, and may be off by a few tenths of an eV. Its accuracy isn't established for Ti, where the error may be larger.", "As is usual, this G₀W₀ takes only the self-energy's diagonal, and linearises the quasiparticle equation. The weights Z are from the runs without the basis correction.", "The DFT code gives the quasiparticle levels and their correction for the basis, and our own scripts extrapolate them in k-points and interpolate them onto a denser mesh of k-points."]}, "run_times": {"this_property": ["G₀W₀@r²SCAN quasiparticle energies with their ground state (15 atoms, 12 k-points, 544 bands, 100 eV screening cutoff): 58 s on 4 vCPUs (AMD EPYC).", "G₀W₀@r²SCAN quasiparticle energies with their ground state (15 atoms, 32 k-points, 544 bands, 100 eV screening cutoff): 47 s on 16 vCPUs (AMD EPYC).", "r²SCAN single point with band energies, 2 runs (15 atoms, 48 k-points): 12 s (bands at 2 k-points) and 13 s (bands at 12 k-points) on 4 vCPUs (AMD EPYC).", "G₀W₀@r²SCAN quasiparticle energies without the basis correction, with their ground state (15 atoms, 32 k-points, 544 bands, 100 eV screening cutoff): 4.7 min on 4 vCPUs (Intel Xeon).", "G₀W₀@r²SCAN quasiparticle energies with the basis correction, with their ground state (15 atoms, 32 k-points, 376 bands, 101 eV screening cutoff): 4.7 min on 4 vCPUs (Intel Xeon).", "r²SCAN+SOC single point with band energies (15 atoms, 48 k-points, with a search for the band edges over many further k-points): 32 s on 16 vCPUs (AMD EPYC).", "Together these used 64 vCPU-minutes."]}}